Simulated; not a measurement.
{"formula": "BaLa2TiN4", "space_group": "Cmcm", "property": "Bader charges", "method": {"name": "r²SCAN, with Bader's analysis of the density", "program": "our DFT code", "known_error": "In our tests on over 100 crystals, our DFT code's and VASP's mean charges of an element differed by 0.01 e in the median, and by about 0.3 e at most, in perchlorates, where our DFT code's match a calculation with all the electrons."}, "notes": ["Sites are numbered by element in the order of the structure's list, and are given only where an element's atoms differ by 0.05 e or more.", "A Bader charge is not an oxidation state: in a salt it's usually smaller, and in an alloy it also counts how the atoms share the space.", "Our own script averages the atoms' charges, and gives any maximum of the density on a bond between two like atoms of a non-metal or metalloid to those atoms.", "The remaining notes are on the crystal's structure and ground state.", "The gap in r²SCAN is typically 20 to 30% too narrow, by our tests."], "values": {"mean_charges_e": {"Ba": 1.4, "La": 1.84, "Ti": 1.88, "N": -1.74}, "charges_of_unlike_sites_e": {"N1": -1.8, "N2": -1.77, "N3": -1.7}, "mean_basin_volumes_Å3": {"Ba": 26.2, "La": 20.0, "Ti": 8.9, "N": 17.8}}, "structure": {"cell": {"a": 3.668, "b": 12.77, "c": 12.498}, "sites": [["Ba", "4c", 0, 0.1021, 0.25], ["La", "8f", 0, 0.3705, 0.0391], ["Ti", "4c", 0, 0.8266, 0.25], ["N", "4a", 0, 0, 0], ["N", "4c", 0, 0.3981, 0.25], ["N", "8f", 0, 0.2582, 0.6278]], "relaxed_in": "r²SCAN", "starting_structure": "a calculated one from the Alexandria database"}, "ground_state": {"method": "r²SCAN", "program": "our DFT code", "energy_above_hull_meV_per_atom": 35, "magnetic_order": "none"}, "run_times": {"this_property": ["Our DFT code, r²SCAN single point with Bader charges (16 atoms, 180 k-points): 34 s on 4 vCPUs (AMD EPYC)."]}}